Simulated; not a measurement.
{"formula": "AgAuGa2Se4", "space_group": "I-4", "property": "band gap", "method": {"name": "HSE06, without phonons or spin–orbit coupling, but for the values that name the coupling", "program": "dft", "known_error": "In our tests on 80 compounds of Cu or Ag, HSE06 missed the measured gap by 0.35 eV on average, and was usually too narrow."}, "notes": ["The change that spin–orbit coupling makes to the gap is from HSE06 made self-consistent with it."], "structure": {"cell": {"a": 5.934, "c": 11.039}, "sites": [["Ag", "2a", 0, 0, 0], ["Au", "2c", 0, 0.5, 0.25], ["Ga", "2b", 0, 0, 0.5], ["Ga", "2d", 0, 0.5, 0.75], ["Se", "8g", 0.2223, 0.2484, 0.6258]], "relaxed_in": "r²SCAN+rVV10", "starting_structure": "a calculated one from the Open Quantum Materials Database"}, "values": {"band_gap_eV": 0.83, "gap_type": "direct", "valence_top_at": "Γ", "conduction_bottom_at": "Γ", "least_direct_gap_eV": 0.83, "band_gap_with_spin_orbit_eV": 0.77, "least_direct_gap_with_spin_orbit_eV": 0.77}, "ground_state": {"method": "r²SCAN+rVV10", "program": "dft", "energy_above_hull_meV_per_atom": 54, "band_gap_eV": 0.25, "band_gap_with_spin_orbit_eV": 0.2, "magnetic_order": "none"}, "notes_on_the_results": {"notes": ["The coupling changes the ground state's gap, and its direct gaps on average, by so little that the bands are taken not to be inverted by it."]}, "run_times": {"this_property": ["HSE06 single point with band energies, 2 runs (8 atoms, 75 k-points): 37 s (bands at 2 k-points) and 38 s (bands at 3 k-points) on 16 vCPUs (AMD EPYC).", "HSE06 single point (8 atoms, 75 k-points): 44 s on 16 vCPUs (AMD EPYC).", "HSE06+SOC single point with band energies, 2 runs (8 atoms, 75 k-points): 3.8 min (bands at 3 k-points) and 4.1 min (bands at 1 k-point) on 32 vCPUs (AMD EPYC).", "Together these used 4.7 vCPU-hours."]}}